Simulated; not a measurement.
{"formula": "MgSnMoO6", "space_group": "P4_2nm", "property": "band gap", "method": {"name": "HSE06, without phonons or spin–orbit coupling, but for the values that name the coupling", "program": "dft", "known_error": "In our tests on 25 oxides of early transition metals to which it gave 2 to 4 eV, HSE06 missed the measured gap, mostly an edge of absorption, by 0.4 eV on average, and was usually too wide."}, "notes": ["The change that spin–orbit coupling makes to the gap is from HSE06 made self-consistent with it."], "structure": {"cell": {"a": 4.719, "c": 9.175}, "sites": [["Mg", "2a", 0, 0, 0], ["Sn", "2a", 0, 0, 0.3296], ["Mo", "2a", 0, 0, 0.6678], ["O", "4c", 0.1892, 0.1892, 0.508], ["O", "4c", 0.1936, 0.1936, 0.8175], ["O", "4c", 0.2102, 0.2102, 0.1674]], "relaxed_in": "r²SCAN", "starting_structure": "a calculated one from the Alexandria database"}, "values": {"band_gap_eV": 2.5, "gap_type": "direct", "valence_top_at": "Γ", "conduction_bottom_at": "Γ", "least_direct_gap_eV": 2.5, "band_gap_with_spin_orbit_eV": 2.5, "least_direct_gap_with_spin_orbit_eV": 2.5}, "ground_state": {"method": "r²SCAN", "program": "dft", "energy_above_hull_meV_per_atom": 110, "band_gap_eV": 1.51, "band_gap_with_spin_orbit_eV": 1.51, "magnetic_order": "none"}, "run_times": {"this_property": ["HSE06 single point with band energies (18 atoms, 75 k-points, bands at 4 k-points): 27 s on 16 vCPUs (AMD EPYC).", "HSE06 single point (18 atoms, 18 k-points): 7 s on 16 vCPUs (AMD EPYC).", "HSE06+SOC single point (18 atoms, 18 k-points): 46 s on 16 vCPUs (AMD EPYC).", "Together these used 21 vCPU-minutes."]}}